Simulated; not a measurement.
{"formula": "BaLaAuO3", "space_group": "Cmcm", "property": "band gap", "method": {"name": "HSE06, without phonons or spin–orbit coupling, but for the values that name the coupling", "program": "dft", "known_error": "In our tests on 150 semiconductors to which it gave 1 to 4 eV, HSE06 missed the measured gap by 0.3 eV on average, and was up to about 1 eV too narrow in ionic ones."}, "notes": ["The change that spin–orbit coupling makes to the gap is from HSE06 made self-consistent with it.", "In our tests on 16 gaps under 4 eV, HSE06 with the coupling was 0.2 eV narrower than measured on average, and it can be 1 eV narrower in an ionic crystal.", "Coordinates of k are in the reciprocal axes of the conventional cell."], "values": {"band_gap_eV": 3.52, "gap_type": "indirect", "valence_top_at": "Γ", "conduction_bottom_at": "zone-boundary point k = (0.5, 0.5, 0)", "least_direct_gap_eV": 3.64, "least_direct_gap_at": "zone-boundary point k = (0.5, 0.5, 0)", "band_gap_with_spin_orbit_eV": 3.38, "least_direct_gap_with_spin_orbit_eV": 3.5}, "structure": {"cell": {"a": 3.993, "b": 13.954, "c": 8.786}, "sites": [["Ba", "4c", 0, 0.3153, 0.25], ["La", "4a", 0, 0, 0], ["Au", "4c", 0, 0.6142, 0.25], ["O", "4c", 0, 0.929, 0.25], ["O", "8f", 0, 0.3895, 0.5227]], "relaxed_in": "r²SCAN", "starting_structure": "a calculated one from the Open Quantum Materials Database"}, "ground_state": {"method": "r²SCAN", "program": "dft", "energy_above_hull_meV_per_atom": 70, "band_gap_eV": 2.69, "band_gap_with_spin_orbit_eV": 2.56, "magnetic_order": "none"}, "run_times": {"this_property": ["HSE06 single point with band energies, 2 runs (12 atoms, bands at 1 k-point): 14 s (20 k-points) and 26 s (48 k-points) on 16 vCPUs (AMD EPYC).", "HSE06+SOC single point with band energies (12 atoms, 20 k-points, bands at 1 k-point): 1.7 min on 16 vCPUs (AMD EPYC).", "Together these used 38 vCPU-minutes."]}}